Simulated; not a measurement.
{"material": "amorphous SiO₂/largely crystalline HfO₂ with an oxide layer of 75% Rb and 25% Ta", "family": "dipole layers between amorphous silica and largely crystalline hafnia", "design": {"dopant": "Ta", "codopant": "Rb", "share": 75}, "added_cations_1e14_per_cm2": {"Rb": 5.44, "Ta": 1.81}, "method": "Learned potentials made this structure. NEP89 quenched the two films, and PET-MAD relaxed them, and then, with every mass set to 25 u, melted the middle of the stack at 5000 K, held it at 3200 K for 4.5 ps, cooled it to 1400 K in 9 ps and then to 100 K, and relaxed it. r²SCAN at 500 eV (PAW, Γ point, dipole correction) then relaxed it for up to 12 steps, towards 0.12 eV/Å. Atoms tagged 0 stayed where the potentials put them, and those tagged 2 moved as one body. The undoped stacks' and crystalline oxides' values were calculated beforehand in the DFT code, with the same PAW files. A threshold shift is the vacuum step of a blank, which is the same stack with a layer of HfO₂, less this stack's.", "check_against_measurements": "This method missed its check: for six elements, differences between mean shifts were 0.32 V off, where 0.25 was allowed and predicting no change gives 0.44. That supports a large change's direction, and not its size. The other quantities are unchecked. No measured shift was compared for Rb.", "limits": "There is no silicon channel, gate metal or fixed charge, and the layer was put at the interface by hand. The potentials have no explicit long-range electrostatics. PET-MAD's energies favour large dipoles more than r²SCAN's do, so it probably exaggerates differences between layers. The slab's free faces can set its gap. The melt's height is fixed by an assumed volume for each oxide, which the added thickness mostly repeats.", "note": "This is one small glass. Its step scatters from glass to glass by 0.6 to 1.2 V, depending on the layer, so only the mean of many is a prediction. A state's shares are as the DFT code divides it among the atoms, and another division would give other shares.", "zero_of_the_shifts": "The blank only adds HfO₂ to HfO₂, which should shift nothing, yet its vacuum step lies 0.26 ± 0.05 V from that of the stack with no layer, for an unknown cause. So the zero of these shifts is unsure by about that much, and those from the blank were mostly more negative than the measured ones.", "threshold_shift_of_all_cells_V": {"mean": -1.514, "standard_error": 0.102, "cells": 122, "mean_from_the_stack_with_no_layer": -1.242}, "r2SCAN": {"vacuum_step_hafnia_less_silica_eV": -0.157, "slab_gap_eV": 3.831, "highest_filled_state_shares": {"O": 0.95, "Si": 0.0, "Hf": 0.04, "Ta": 0.0, "Rb": 0.0}, "lowest_empty_state_shares": {"O": 0.61, "Si": 0.32, "Hf": 0.0, "Ta": 0.0, "Rb": 0.06}, "threshold_shift_V": -1.469, "largest_force_left_eV_per_angstrom": 0.104, "dopants": {"Rb": {"effective_coordination_number": 4.25, "oxygen_bond_angstrom": 2.85, "share_of_its_oxygens_on_Si": 0.42, "share_of_its_oxygens_on_Hf": 0.47}, "Ta": {"effective_coordination_number": 5.17, "oxygen_bond_angstrom": 1.96, "share_of_its_oxygens_on_Si": 0.08, "share_of_its_oxygens_on_Hf": 0.75}}, "Si_O_Si_bridges": 46, "oxygens_on_one_Si": 4, "O_O_bonds": 0}, "structure_from_the_learned_potentials": {"cell_angstrom": [10.5, 10.5, 30.0], "elements": "O Si O O O O O O O O O O O Si Si Si O O Si Si O O O O Si Si O Si Si O Si O Si O O O O Si O Si Si O O O Si O O O O O Si O O O O O O O Si O Si O Si O O Si Si Si Si O O O O Hf O O O Hf O O O Hf O O Hf O O Hf Hf O O Hf O O O O Hf O O O O Hf Hf O Hf O Hf Hf O Hf O O O Hf O O Hf O O Hf O O O Hf Hf O Hf O O O O Hf Hf O O Hf O O O O O Hf O O Ta O Rb O O Rb O Rb Rb Rb O O O O Ta Rb", "tags": "1001100011101111001100100000111001101100011111010110100111100001110011001211212221112211222111111221212222212112122211212211211122122112211122211111111111111111", "positions_angstrom": [[0.175, 9.314, 11.799], [8.002, 7.991, 6.29], [7.133, 3.147, 7.661], [7.877, 6.605, 9.71], [2.659, 6.621, 11.213], [8.863, 3.274, 5.753], [6.727, 7.056, 5.903], [1.797, 2.548, 8.74], [9.538, 6.822, 11.542], [4.297, 5.35, 12.864], [5.692, 5.616, 10.624], [3.029, 1.208, 6.826], [0.891, 10.468, 9.026], [6.909, 10.366, 11.824], [9.907, 5.209, 11.641], [3.21, 6.602, 12.756], [7.755, 9.486, 5.628], [6.931, 1.698, 5.404], [4.842, 4.599, 11.511], [4.111, 9.533, 12.634], [6.109, 5.636, 8.036], [7.339, 0.576, 7.764], [10.334, 4.95, 13.172], [2.779, 5.827, 8.641], [5.842, 5.8, 6.449], [6.678, 1.872, 8.531], [9.803, 2.257, 8.208], [6.895, 0.259, 6.205], [4.948, 9.345, 9.771], [1.993, 6.409, 13.802], [0.826, 5.361, 14.435], [10.271, 7.116, 8.421], [10.006, 3.238, 6.89], [3.13, 10.455, 13.4], [7.53, 1.385, 12.208], [5.298, 10.439, 6.208], [5.946, 3.468, 11.933], [7.42, 2.871, 11.432], [10.113, 4.796, 7.336], [2.876, 5.554, 7.042], [8.895, 7.682, 9.079], [7.212, 2.339, 9.945], [10.3, 1.242, 10.619], [6.204, 10.297, 10.321], [9.393, 8.332, 12.359], [0.74, 4.934, 10.607], [8.03, 8.326, 7.874], [3.437, 4.212, 10.708], [1.516, 6.285, 6.457], [5.708, 10.005, 12.879], [10.458, 10.056, 10.359], [4.183, 9.732, 8.373], [8.007, 9.192, 11.958], [0.881, 2.665, 6.241], [4.234, 6.1, 6.318], [9.306, 9.077, 9.793], [4.034, 7.937, 13.135], [3.902, 9.402, 10.998], [2.327, 5.379, 10.2], [3.01, 3.944, 6.848], [10.464, 6.344, 6.997], [6.355, 4.455, 5.633], [4.367, 0.51, 7.411], [9.354, 8.118, 13.892], [8.64, 4.034, 11.483], [6.288, 6.462, 9.408], [2.219, 2.569, 7.16], [7.271, 3.165, 6.048], [0.478, 1.588, 9.125], [5.541, 7.879, 9.465], [9.401, 7.14, 5.991], [5.075, 1.674, 8.314], [7.463, 1.945, 20.987], [9.217, 10.068, 24.168], [3.957, 0.642, 18.981], [0.545, 1.97, 20.93], [5.716, 8.604, 22.775], [9.151, 5.887, 20.458], [2.216, 0.827, 22.588], [2.217, 3.353, 22.777], [7.467, 0.862, 24.544], [7.518, 8.44, 18.884], [1.52, 4.043, 14.918], [1.927, 9.856, 18.674], [7.466, 7.486, 23.065], [3.965, 6.112, 24.536], [2.613, 4.318, 19.365], [4.062, 2.809, 18.959], [2.217, 10.07, 24.17], [3.968, 8.92, 24.596], [9.215, 0.822, 22.585], [5.731, 0.493, 20.343], [0.083, 4.454, 17.656], [5.431, 4.369, 19.292], [3.772, 2.291, 16.981], [7.526, 7.279, 20.674], [7.379, 3.336, 19.497], [3.967, 0.862, 24.54], [2.217, 8.603, 22.777], [7.482, 9.974, 20.56], [5.717, 6.079, 22.583], [2.138, 5.967, 20.447], [3.966, 2.237, 23.069], [9.216, 3.348, 22.78], [5.717, 4.821, 24.165], [7.464, 3.672, 24.595], [3.965, 7.488, 23.066], [0.524, 3.305, 19.187], [7.466, 8.92, 24.592], [4.038, 8.842, 18.801], [6.021, 1.971, 18.876], [0.468, 3.669, 24.595], [5.985, 9.711, 18.575], [5.718, 10.071, 24.168], [9.218, 8.599, 22.777], [0.464, 6.11, 24.545], [9.212, 0.613, 20.434], [3.961, 6.644, 20.981], [9.22, 6.072, 22.584], [2.285, 0.586, 20.465], [2.211, 6.076, 22.586], [3.967, 3.671, 24.594], [9.739, 7.027, 18.833], [0.489, 8.558, 19.345], [0.466, 7.482, 23.07], [0.32, 4.743, 20.562], [5.792, 5.997, 20.426], [3.998, 9.598, 20.713], [0.467, 8.919, 24.596], [7.466, 6.113, 24.536], [1.287, 0.788, 16.12], [2.216, 4.82, 24.168], [7.465, 2.235, 23.07], [0.487, 7.262, 20.972], [3.932, 2.039, 20.924], [0.467, 2.234, 23.069], [5.716, 3.354, 22.774], [7.938, 7.414, 17.156], [1.931, 1.894, 18.775], [7.457, 4.705, 20.986], [5.719, 0.828, 22.588], [9.217, 4.819, 24.168], [0.464, 0.86, 24.54], [9.284, 9.654, 18.838], [9.178, 5.816, 17.034], [3.686, 9.58, 16.852], [1.237, 8.93, 14.83], [5.508, 7.324, 18.925], [8.136, 4.79, 16.018], [3.014, 5.4, 16.741], [8.339, 4.974, 18.729], [6.967, 6.813, 14.394], [2.006, 2.288, 12.877], [9.779, 2.534, 15.667], [0.486, 9.97, 20.777], [9.187, 2.247, 19.067], [2.303, 7.37, 18.981], [0.059, 6.202, 15.623], [2.685, 0.696, 17.225], [5.987, 0.294, 15.887]]}, "structure_after_r2SCAN": {"cell_angstrom": [10.5, 10.5, 30.0], "elements": "O Si O O O O O O O O O O O Si Si Si O O Si Si O O O O Si Si O Si Si O Si O Si O O O O Si O Si Si O O O Si O O O O O Si O O O O O O O Si O Si O Si O O Si Si Si Si O O O O Hf O O O Hf O O O Hf O O Hf O O Hf Hf O O Hf O O O O Hf O O O O Hf Hf O Hf O Hf Hf O Hf O O O Hf O O Hf O O Hf O O O Hf Hf O Hf O O O O Hf Hf O O Hf O O O O O Hf O O Ta O Rb O O Rb O Rb Rb Rb O O O O Ta Rb", "tags": "1001100011101111001100100000111001101100011111010110100111100001110011001211212221112211222111111221212222212112122211212211211122122112211122211111111111111111", "positions_angstrom": [[0.288, 9.249, 11.711], [8.002, 7.991, 6.29], [7.133, 3.147, 7.661], [7.883, 6.632, 9.734], [2.84, 6.565, 11.179], [8.863, 3.274, 5.753], [6.727, 7.056, 5.903], [1.797, 2.548, 8.74], [9.629, 6.755, 11.574], [4.478, 5.258, 12.833], [5.797, 5.519, 10.595], [3.029, 1.208, 6.826], [0.902, 10.46, 8.971], [7.011, 10.279, 11.809], [10.029, 5.144, 11.673], [3.417, 6.51, 12.713], [7.755, 9.486, 5.628], [6.931, 1.698, 5.404], [4.964, 4.504, 11.484], [4.221, 9.456, 12.666], [6.109, 5.636, 8.036], [7.339, 0.576, 7.764], [10.464, 4.895, 13.202], [2.779, 5.827, 8.641], [5.842, 5.8, 6.449], [6.678, 1.872, 8.531], [9.803, 2.257, 8.208], [6.895, 0.259, 6.205], [4.975, 9.32, 9.773], [2.204, 6.222, 13.719], [1.221, 5.003, 14.288], [10.271, 7.116, 8.421], [10.006, 3.238, 6.89], [3.186, 10.288, 13.462], [7.66, 1.296, 12.138], [5.298, 10.439, 6.208], [6.052, 3.366, 11.916], [7.535, 2.794, 11.421], [10.113, 4.796, 7.336], [2.876, 5.554, 7.042], [8.895, 7.682, 9.079], [7.276, 2.315, 9.921], [10.333, 1.209, 10.598], [6.308, 10.186, 10.293], [9.543, 8.282, 12.378], [0.858, 4.896, 10.628], [8.03, 8.326, 7.874], [3.553, 4.147, 10.659], [1.516, 6.285, 6.457], [5.8, 9.966, 12.845], [10.49, 10.026, 10.318], [4.183, 9.732, 8.373], [8.14, 9.132, 12.018], [0.881, 2.665, 6.241], [4.234, 6.1, 6.318], [9.304, 9.089, 9.768], [4.212, 7.848, 13.078], [3.956, 9.438, 11.014], [2.435, 5.332, 10.202], [3.01, 3.944, 6.848], [10.464, 6.344, 6.997], [6.355, 4.455, 5.633], [4.367, 0.51, 7.411], [9.631, 8.098, 13.916], [8.753, 3.967, 11.49], [6.302, 6.446, 9.413], [2.219, 2.569, 7.16], [7.271, 3.165, 6.048], [0.481, 1.57, 9.101], [5.485, 7.821, 9.458], [9.401, 7.14, 5.991], [5.075, 1.674, 8.314], [8.506, 1.031, 21.141], [10.263, 9.138, 24.318], [4.966, -0.208, 19.086], [1.554, 1.061, 21.059], [6.763, 7.675, 22.925], [10.216, 5.002, 20.621], [3.263, -0.102, 22.738], [3.264, 2.423, 22.927], [8.514, -0.068, 24.694], [8.479, 7.602, 19.091], [1.963, 3.625, 14.37], [2.939, 9.008, 18.826], [8.512, 6.556, 23.215], [5.012, 5.182, 24.686], [3.654, 3.494, 19.424], [5.082, 1.979, 19.122], [3.264, 9.14, 24.32], [5.014, 7.99, 24.746], [10.261, -0.108, 22.735], [6.736, -0.38, 20.495], [1.11, 3.54, 17.651], [6.485, 3.496, 19.482], [4.754, 1.496, 17.128], [8.585, 6.386, 20.822], [8.407, 2.442, 19.698], [5.014, -0.068, 24.69], [3.264, 7.673, 22.927], [8.485, 9.081, 20.701], [6.764, 5.149, 22.733], [3.192, 5.084, 20.565], [5.013, 1.307, 23.219], [10.263, 2.418, 22.93], [6.763, 3.892, 24.315], [8.51, 2.742, 24.745], [5.012, 6.559, 23.216], [1.496, 2.422, 19.259], [8.512, 7.99, 24.742], [5.039, 8.012, 18.904], [7.042, 1.103, 19.03], [1.514, 2.739, 24.745], [6.989, 8.878, 18.693], [6.764, 9.141, 24.318], [10.265, 7.669, 22.927], [1.51, 5.18, 24.695], [10.258, -0.29, 20.587], [5.002, 5.738, 21.136], [10.267, 5.142, 22.734], [3.293, -0.279, 20.616], [3.258, 5.147, 22.736], [5.014, 2.742, 24.744], [10.852, 6.082, 18.944], [1.53, 7.661, 19.494], [1.513, 6.553, 23.22], [1.366, 3.833, 20.643], [6.836, 5.126, 20.589], [5.033, 8.739, 20.821], [1.514, 7.989, 24.746], [8.513, 5.183, 24.686], [2.143, 0.126, 16.494], [3.263, 3.891, 24.318], [8.512, 1.305, 23.22], [1.519, 6.348, 21.114], [4.983, 1.15, 21.067], [1.514, 1.304, 23.219], [6.763, 2.424, 22.924], [8.9, 6.509, 17.394], [2.979, 1.07, 18.982], [8.514, 3.825, 21.161], [6.766, -0.102, 22.738], [10.263, 3.89, 24.318], [1.511, -0.07, 24.69], [10.314, 8.741, 19.014], [10.086, 4.923, 17.232], [4.66, 8.788, 16.945], [1.511, 8.501, 15.067], [6.539, 6.498, 19.124], [9.02, 3.903, 16.214], [3.622, 4.232, 16.516], [9.428, 4.031, 18.922], [7.924, 6.108, 14.756], [2.326, 1.954, 12.297], [10.754, 1.774, 15.494], [1.522, 9.055, 20.945], [10.204, 1.339, 19.209], [3.362, 6.529, 19.139], [0.701, 5.604, 15.715], [3.672, -0.113, 17.391], [7.048, -0.125, 16.313]]}, "run_times": ["melt and quench of 2 cells with the learned potential PET-MAD, 64 runs (160 atoms): 2,483 to 6,581 s each on 4 vCPUs (AMD EPYC, Intel Xeon).", "r²SCAN relaxation, 122 runs (160 atoms): 119 to 1,539 s each on 16 vCPUs (AMD EPYC, Intel Xeon).", "HSE06 single point, 3 runs (160 atoms): 380 to 467 s each on 16 vCPUs (AMD EPYC)."]}